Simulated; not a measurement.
{"formula": "FeAl2O4", "space_group": "I4_1/amd", "property": "effective masses", "method": {"name": "r²SCAN+U without spin–orbit coupling or phonons, as the bare bands' conductivity masses, averaged over each edge's carriers at 300 K", "program": "The DFT code and BoltzTraP2 26.3.1"}, "notes": ["A carrier's mass is the harmonic mean over directions.", "The distance to the next band is the least at one k-point, among the states within 0.1 eV of the edge.", "The moments are held in their order, which a real crystal may have lost at 300 K. Another order, even of nearly the same energy, can halve or double a heavy mass.", "These masses can depend strongly on the U, and with the same U two codes differed by a quarter in one of our tests. Real carriers in such a crystal may hop as small polarons, which are left out.", "Coordinates of k are in the reciprocal axes of the conventional cell.", "The remaining notes are on the crystal's structure and ground state.", "In our tests on oxides, the gap in r²SCAN with a U missed measured ones by 0.5 eV on average, and was about as often too wide as too narrow.", "r²SCAN+U can choose the wrong magnetic order, or give one to a crystal that really has none.", "With a U, an order of the d orbitals can distort a crystal far more than it really does."], "caution": "Some of these results are doubtful; see the notes after them.", "structure": {"origin_choice": 2, "cell": {"a": 5.715, "c": 8.294}, "sites": [["Fe", "4a", 0, 0.75, 0.125], ["Al", "8d", 0, 0, 0.5], ["O", "16h", 0, 0.0284, 0.2682]], "relaxed_in": "r²SCAN+U (U = 2.5 eV on Fe)", "starting_structure": "a calculated one from the Materials Project"}, "values": {"electron_mass_mₑ": 1.1, "electron_masses_by_direction_mₑ": {"in the ab plane": 1.1, "along c": 1.1}, "electron_density_of_states_mass_mₑ": 0.78, "effective_density_of_conduction_states_at_300_K_per_cm3": 1.7e+19, "conduction_bottom_at": "Γ", "distance_to_the_next_conduction_band_of_its_spin_eV": 0.2, "hole_mass_mₑ": 5.0, "hole_masses_by_direction_mₑ": {"in the ab plane": 5.8, "along c": 3.9}, "hole_density_of_states_mass_mₑ": 4.4, "effective_density_of_valence_states_at_300_K_per_cm3": 2.4e+20, "valence_top_at": "zone-boundary point k = (0, 0, 1)", "distance_to_the_next_valence_band_of_its_spin_eV": 1.64}, "ground_state": {"method": "r²SCAN+U", "program": "dft", "energy_above_hull_meV_per_atom": 0, "magnetic_order": "antiferromagnetic"}, "notes_on_the_results": {"notes": ["The remaining notes are on the crystal's structure and ground state.", "The crystal's relaxation began in space group Fd-3m with 14 atoms in the primitive cell, and didn't keep that symmetry.", "The lowest calculated mixture of competing phases rests on the fitted energy of Fe, with which that metal's compounds are usually off by 0.1 eV for each of its atoms, and seldom by over 0.3. Alloys and other metal-rich compounds of Fe are left out in r²SCAN+U, and one of them might lower the mixture."], "on_the_method": {"known_error": "We have no test on magnets or on bands as narrow as its holes', whose masses depend strongly on the functional and the U, and whose real carriers often hop as small polarons."}}, "run_times": {"this_property": ["r²SCAN+U single point with band energies, 5 runs (14 atoms, 7×7×7 k-mesh, spin-polarised): from 10 s (bands at 40 k-points) to 45 s (bands at 320 k-points) on 16 vCPUs, summing to 2.3 min.", "BoltzTraP2, band interpolation and Boltzmann transport (14 atoms, 6 bands, 111 irreducible k-points): 7 s on 4 vCPUs (AMD EPYC).", "Together these used 37 vCPU-minutes."]}}